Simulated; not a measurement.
{"formula": "Fe5O(PO4)3", "space_group": "P2_1/m", "property": "Bader charges", "method": {"name": "r²SCAN+U (U = 2.5 eV on Fe), with Bader's analysis of the density", "program": "our DFT code", "known_error": "In our tests on over 100 crystals, our DFT code's and VASP's mean charges of an element differed by 0.01 e in the median, and by about 0.3 e at most, in perchlorates, where our DFT code's match a calculation with all the electrons."}, "notes": ["Sites are numbered by element in the order of the structure's list, and are given only where an element's atoms differ by 0.05 e or more.", "A Bader charge is not an oxidation state: in a salt it's usually smaller, and in an alloy it also counts how the atoms share the space.", "Our own script averages the atoms' charges, and gives any maximum of the density on a bond between two like atoms of a non-metal or metalloid to those atoms.", "The remaining notes are on the crystal's structure and ground state.", "In our tests on oxides, the gap in r²SCAN with a U missed measured ones by 0.5 eV on average, and was about as often too wide as too narrow.", "r²SCAN+U can choose the wrong magnetic order, or give one to a crystal that really has none."], "structure": {"cell": {"a": 8.51, "b": 6.219, "c": 9.781, "beta": 95.27}, "sites": [["Fe", "2e", 0.0872, 0.25, 0.1197], ["Fe", "2e", 0.2669, 0.25, 0.5635], ["Fe", "2e", 0.3459, 0.25, 0.9145], ["Fe", "4f", 0.393, 0.0024, 0.2338], ["P", "2e", 0.6142, 0.25, 0.4839], ["P", "2e", 0.684, 0.25, 0.0839], ["P", "2e", 0.9814, 0.25, 0.7849], ["O", "2e", 0.0749, 0.25, 0.6621], ["O", "2e", 0.0982, 0.25, 0.9181], ["O", "2e", 0.3128, 0.25, 0.1183], ["O", "2e", 0.4597, 0.25, 0.386], ["O", "2e", 0.552, 0.25, 0.6341], ["O", "2e", 0.6158, 0.25, 0.9309], ["O", "2e", 0.8632, 0.25, 0.0971], ["O", "4f", 0.123, 0.5444, 0.2098], ["O", "4f", 0.2883, 0.5511, 0.53], ["O", "4f", 0.3773, 0.5479, 0.8467]], "relaxed_in": "r²SCAN+U (U = 2.5 eV on Fe)", "starting_structure": "a calculated one from the Materials Project"}, "values": {"mean_charges_e": {"Fe": 1.61, "P": 3.88, "O": -1.51}, "charges_of_unlike_sites_e": {"Fe1": 1.97, "Fe2": 1.53, "Fe3": 1.48, "Fe4": 1.53, "O1": -1.53, "O2": -1.5, "O3": -1.31, "O4": -1.55, "O5": -1.54, "O6": -1.56, "O7": -1.51, "O8": -1.51, "O9": -1.54, "O10": -1.54}, "mean_basin_volumes_Å3": {"Fe": 10.4, "P": 2.8, "O": 14.6}}, "ground_state": {"method": "r²SCAN+U", "program": "our DFT code", "energy_above_hull_meV_per_atom": 51, "magnetic_order": "antiferromagnetic"}, "notes_on_the_results": {"notes": ["The basins leave out 3% of the cell, where the density is under 0.001 electrons per bohr³."]}, "run_times": {"this_property": ["Our DFT code, r²SCAN+U single point with Bader charges (84 atoms, 40 k-points, spin-polarised): 17 min on 16 vCPUs (AMD EPYC)."]}}